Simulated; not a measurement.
{"formula": "Fr3OsF7", "space_group": "P4/mbm", "property": "electric field gradients and quadrupole couplings", "method": {"name": "r²SCAN", "program": "dft", "known_error": "These runs use the DFT code's usual PAW data, as the ground state did."}, "notes": ["The gradients are for atoms at rest. Vzz is the tensor's principal value of largest size. A coupling is the size of eQVzz/h, for the isotope's tabulated quadrupole moment Q (Stone, IAEA, INDC(NDS)-0833, 2021). A site's number counts its element's sites in the structure's order.", "Spin–orbit coupling is left out, which can move the gradients at and beside Os. In our tests it moved some heavy elements' by next to nothing, and Bi's in Bi₂Se₃ by over half.", "We haven't compared a gradient at Fr1, Fr2 and Os with measurement, so the known error doesn't cover it.", "The gradients are those of the magnetic state, whose order, uneven filling of the orbitals or slight distortion can give a site a gradient or an asymmetry that the structure's symmetry forbids. Where it makes a site's atoms differ, the largest is given. An NQR line leaves out the hyperfine field of that order, which would split it.", "The gradient at Os depends on how its open d shell is filled, which spin–orbit coupling, left out here, can change. In our tests on four salts of Fe with nearly degenerate d orbitals, the splittings were mostly 1.6 to 3 times too large.", "The remaining notes are on the crystal's structure and ground state.", "Nearly all the compounds of Fr from which the hull is built are copies of like elements' compounds, so a missing competing phase is likelier than usual.", "The magnetic orders were compared without spin–orbit coupling, which is strong on Os, and can change which is lowest.", "r²SCAN can choose the wrong magnetic order, or give one to a crystal that really has none."], "caution": "The crystal's structure or ground state is in some doubt; see the notes after the results.", "structure": {"cell": {"a": 8.658, "c": 6.419}, "sites": [["Fr", "2a", 0, 0, 0], ["Fr", "4h", 0.1897, 0.6897, 0.5], ["Os", "2d", 0, 0.5, 0], ["F", "2b", 0, 0, 0.5], ["F", "4g", 0.161, 0.661, 0], ["F", "8k", 0.3869, 0.8869, 0.212]], "relaxed_in": "r²SCAN", "starting_structure": "a guess, made by putting other elements into another crystal's structure, with its cell estimated from like compounds, by learned potentials and a fit to DFT's volumes"}, "values": {"sites": {"Fr1": {"Vzz_1e21_V_per_m2": -7.11, "asymmetry": 0.0}, "Fr2": {"Vzz_1e21_V_per_m2": 5.8, "asymmetry": 0.28}, "Os": {"Vzz_1e21_V_per_m2": 46.5, "asymmetry": 0.1, "Vzz_axis": "at right angles to c", "isotope": "189Os", "quadrupole_coupling_size_MHz": 966, "highest_NQR_line_MHz": 484}, "F1": {"Vzz_1e21_V_per_m2": 0.34, "asymmetry": 0.0}, "F2": {"Vzz_1e21_V_per_m2": 13.3, "asymmetry": 0.42}, "F3": {"Vzz_1e21_V_per_m2": 12.8, "asymmetry": 0.17}}}, "ground_state": {"method": "r²SCAN", "program": "dft", "energy_above_hull_meV_per_atom": 0, "magnetic_order": "ferromagnetic", "kind_of_order_is_decided_in_this_method": false}, "notes_on_the_results": {"notes": ["Among the atoms of Os, Vzz lies along 2 different directions.", "By Löwdin's projections in the DFT code, Os's d orbitals hold 5.73 electrons, and dxy + dx²−y² − (dxz + dyz)/2 − dz² is +0.73, with z along the axis of Vzz. These counts move charge from anions to cations, so they compare only between sites with like neighbours, and to about 0.03 electron. A positive imbalance makes Vzz more positive, but uneven p orbitals, which aren't counted, often outweigh it.", "The remaining notes are on the crystal's structure and ground state.", "The magnetic order is undecided, since the lowest states are too close to rank with confidence.", "The gap depends on the order: in r²SCAN and on the same k-points, another state, with opposed spins and no net moment, has a gap that is 0.06 eV wider.", "Without a U, the gap in r²SCAN of a compound with moments on an open d shell can be several times too narrow.", "By the formula's charges, its Os has four 5d electrons, and in an octahedron spin–orbit coupling usually leaves such an ion with no moment (J = 0). So the real crystal may well have no moments on Os, and no order of them. In our tests K₂OsBr₆ and Ba₂YIrO₆ kept their moments even with the coupling, though both are really non-magnetic (Warzanowski et al., doi:10.1103/PhysRevB.108.125120, 2023; and Hammerath et al., arXiv:1707.06027, 2017)."]}, "run_times": {"this_property": ["r²SCAN single point with electric field gradients (22 atoms, 72 k-points, spin-polarised): 73 s on 4 vCPUs (Intel Xeon).", "r²SCAN single point (22 atoms, 72 k-points, spin-polarised): 37 s on 16 vCPUs (Intel Xeon).", "Together these used 15 vCPU-minutes."]}}